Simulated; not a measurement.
{"conductor": "TiAl (L10)", "space_group": "P4/mmm (123)", "shape": "a free-standing wire along [100]", "atoms_in_the_bare_cut's_repeat": "Al3Ti3", "nominal_diameter_nm_at_r²SCAN's_lattice": 0.56, "series": ["The wires of TiAl (L10) along [100]"], "about": "The ballistic conductance counts the channels that are open along the current, with the atoms at rest. It's the most that this perfect periodic structure could pass, with ideal contacts, and isn't a resistivity: a real line conducts far less once it's longer than a mean free path, and roughness can scatter its surface's states most.", "method": "Plane-wave PAW DFT in VASP, in r²SCAN, PBEsol and RPBE, at 450 eV, with the datasets Al and Ti_pv, about 11 Å of vacuum and no dipole correction. The structure is r²SCAN's, and in PBEsol and RPBE it's scaled evenly to that method's own bulk volume, without being relaxed again. The self-consistent run, which gives the work function, has a Gaussian smearing of 0.06 eV, and k-points that span 150 Å or more. In its fixed potential we took the bands and their slopes at 80 k-points in r²SCAN, on a mesh that is 9 times as fine near the Fermi level. Our own script then continued each level linearly across its cell of that mesh, found the chemical potential at 300 K, and averaged the number of open channels over the electrons' energies. The bulk's values are calculated likewise, along the same direction. The nominal diameter and cross-section are those of a cylinder that holds the conductor's atoms at the bulk's mean volume for an atom. The excess energy is at 0 K, over as much of the bulk crystal as its atoms make. 1 fΩ m² is 10⁻¹⁵ Ω m², and one quantum is 77.5 µS.", "structure_found_by": "Of the round cuts of about this diameter through the crystal, we took the one that breaks the fewest bonds for its girth and keeps near the formula, by a count of bonds and not by DFT. It keeps r²SCAN's bulk lattice along its axis, in the shortest repeat. PBEsol relaxed all its atoms, both as cut and from a shaken start with no symmetry. The shaken one ended no lower, to within 4 meV, so r²SCAN then relaxed the other. Longer repeats and other packings weren't searched, so it needn't be the lowest form, and a real wire might reconstruct or break up. r²SCAN's relaxation has 0.1 eV of smearing, and k-points that span 80 Å or more. With those it also tried a start with parallel moments and one with mixed signs. The cell is 0.239 eV lower with moments, so it was relaxed again with them. r²SCAN's final run at that structure had a largest moment of 1.40 μB and a conductance along [100] of 0.166 per fΩ m². It started from the relaxation's moments on the atoms, which needn't restart the relaxation's state. Another start ended 37 meV lower, with a largest moment of 1.20 μB and a conductance along [100] of 0.243 per fΩ m². We then relaxed it once more, from that other start, with the final run's settings, and with each stage taking the last one's density. It then lay 60 meV below the first of those two states. The results are all at this last structure, where the other methods start from its moments, and take a start from larger ones only if it ends over 3 meV lower. Another magnetic order may be lower still.", "tests": "Our sums gave free electrons' exact conductance within 1% in one, two and three dimensions, but they can miscount at a node or a small gap, usually upwards, unless the mesh there is very fine. Several metals' bulk conductances are within about 1% of those that a second code, our DFT code, gave by another method, and CoSi's and CuAl2's within 3%. A finer mesh moved most tested bulks' by at most about 1%. In six wires, of Cu, Ru, Mo, NiAl, CoSi and NbAs, a cutoff of 600 eV, 5 Å more vacuum or denser k-points in the self-consistent run moved r²SCAN's conductance by at most 1.3%, its excess energy by 0.2% and its work function by 0.09 eV (2%). Two other settings matter more. ", "lab_check": "The conductance hasn't been checked against measurements. The work functions missed our check, on 24 clean faces of ten elements, in films of 1.5 nm or more, against Derry, Kern and Worth's recommended values (as arXiv:1902.07811 quotes them). On average r²SCAN's were 0.28 eV (5.9%) off, PBEsol's 0.20 eV (4.2%) and RPBE's 0.41 eV (8.7%), mostly too low, where our mark was 5%. Their changes between faces were 38 to 43% off, against a mark of 35%, though about 89% had the right sign.", "doubts": ["Its planes and directions are indexed in the four-atom, face-centred cell.", "Some of these results are doubtful; see the notes after them."], "results": {"r²SCAN": {"ballistic_conductance_along": {"[100]": {"in_quanta_of_2e2_over_h": 1.01, "per_area_of_the_cross_section_per_fOhm_m2": 0.323, "the_bulk's_per_fOhm_m2": 0.853, "over_the_bulk's": 0.379, "quanta_with_the_chemical_potential_shifted_by_eV": {"-0.2": 1.89, "-0.1": 1.14, "+0.1": 1.22, "+0.2": 1.49}, "percent_in_the_up_spin": 1, "conductivity_over_the_bulk's_if_all_states_had_one_lifetime": 0.466}}, "density_of_states_at_the_chemical_potential_per_eV_and_atom_of_the_conductor": 0.177, "the_bulk's_density_of_states": 0.778, "work_function_eV": 3.67, "excess_energy_eV_per_atom": 1.639, "excess_energy_per_nominal_surface_J_m2": 2.27, "moments_in_the_atoms'_spheres_muB": {"least": -0.09, "most": 1.24, "sum": 2.51}}, "PBEsol": {"lengths_scaled_by": 0.9942, "ballistic_conductance_along": {"[100]": {"in_quanta_of_2e2_over_h": 1.59, "per_area_of_the_cross_section_per_fOhm_m2": 0.516, "the_bulk's_per_fOhm_m2": 0.895, "over_the_bulk's": 0.576, "quanta_with_the_chemical_potential_shifted_by_eV": {"-0.2": 2.26, "-0.1": 2.31, "+0.1": 1.48, "+0.2": 1.56}, "percent_in_the_up_spin": 69, "conductivity_over_the_bulk's_if_all_states_had_one_lifetime": 0.328}}, "density_of_states_at_the_chemical_potential_per_eV_and_atom_of_the_conductor": 0.836, "the_bulk's_density_of_states": 0.891, "work_function_eV": 3.72, "excess_energy_eV_per_atom": 1.698, "excess_energy_per_nominal_surface_J_m2": 2.38, "moments_in_the_atoms'_spheres_muB": {"least": -0.02, "most": 0.48, "sum": 1.03}}, "RPBE": {"lengths_scaled_by": 1.0112, "ballistic_conductance_along": {"[100]": {"in_quanta_of_2e2_over_h": 1.48, "per_area_of_the_cross_section_per_fOhm_m2": 0.464, "the_bulk's_per_fOhm_m2": 0.849, "over_the_bulk's": 0.546, "quanta_with_the_chemical_potential_shifted_by_eV": {"-0.2": 2.77, "-0.1": 1.7, "+0.1": 1.37, "+0.2": 1.85}, "percent_in_the_up_spin": 33, "conductivity_over_the_bulk's_if_all_states_had_one_lifetime": 0.344}}, "density_of_states_at_the_chemical_potential_per_eV_and_atom_of_the_conductor": 0.83, "the_bulk's_density_of_states": 0.905, "work_function_eV": 3.54, "excess_energy_eV_per_atom": 1.472, "excess_energy_per_nominal_surface_J_m2": 1.99, "moments_in_the_atoms'_spheres_muB": {"least": -0.04, "most": 0.87, "sum": 1.94}}}, "agreement_on_the_conductance_per_area": {"[100]": {"range_across_methods_as_percent_of_their_mean": 44, "it_is": "below the bulk's in every method"}}, "inside_the_wire": {"about": "In r²SCAN. The shares of the conductance along [100] weigh each state by its projections on the atoms' spheres, which favour d orbitals.", "a_bond_joins_atoms_of_the_ideal_cut_within_A": 3.37, "percent_of_the_bulk's_bonds_lost": 50, "mean_change_in_a_bond's_length_percent": -3.8, "widest_distance_across_between_nuclei_A": 4.3, "percent_of_atoms_that_lost_a_bond": 100, "percent_of_the_conductance_on_those": 100}, "structure_in_r²SCAN": {"repeat_A": [[3.9766, 0.0, 0.0]], "currents'_directions": {"[100]": [1.0, 0.0, 0.0]}, "atoms_A": [["Al", 0.0, 3.876, 5.817], ["Ti", 1.988, 3.875, 7.545], ["Al", 1.988, 5.899, 5.84], ["Al", 1.988, 1.853, 5.837], ["Ti", 0.0, 5.808, 7.617], ["Ti", 0.0, 1.939, 7.613]], "their_moments_muB": [-0.04, 0.24, -0.09, -0.08, 1.24, 1.24]}, "notes_on_the_results": {"doubts": ["In PBEsol and RPBE the structure from r²SCAN's first relaxation is over 10 meV lower than this one, and has a conductance that differs by over a tenth. So any agreement between the methods rests on this structure.", "It has moments in r²SCAN, unlike the bulk in these runs. r²SCAN tends to overestimate a metal's moments, so they may be too large or spurious.", "The methods differ by over half on the largest moment, which is part of their spread.", "In r²SCAN two starts ended in different states of the spins, and this is the lowest that we found."]}, "run_times": ["r²SCAN relaxation of a bulk crystal, in VASP (2 atoms): 24 s on 16 vCPUs (AMD EPYC).", "r²SCAN bands of a bulk crystal, in VASP (2 atoms): 629 s on 16 vCPUs (Intel Xeon).", "PBEsol relaxation of a bulk crystal, in VASP, 2 runs (2 atoms): 21 to 22 s each on 16 vCPUs (AMD EPYC).", "PBEsol bands of a bulk crystal, in VASP (2 atoms): 284 s on 16 vCPUs (AMD EPYC).", "RPBE relaxation of a bulk crystal, in VASP, 2 runs (2 atoms): 9 to 23 s each on 16 vCPUs (AMD EPYC).", "RPBE bands of a bulk crystal, in VASP (2 atoms): 62 s on 16 vCPUs (AMD EPYC).", "PBEsol relaxation of a wire, in VASP, 2 runs (6 atoms): 63 to 68 s each on 16 vCPUs (AMD EPYC).", "r²SCAN relaxation of a wire, in VASP, 2 runs (6 atoms): 117 to 260 s each on 16 vCPUs (AMD EPYC).", "r²SCAN single point of a wire, in VASP, 5 runs (6 atoms): 171 to 1,060 s each on 16 vCPUs (AMD EPYC, Intel Xeon).", "r²SCAN relaxation of a wire, in VASP, which ended unfinished (6 atoms): 3,826 s on 16 vCPUs (AMD EPYC).", "r²SCAN bands of a wire, in VASP, 2 runs (6 atoms): 1,003 to 3,271 s each on 16 vCPUs (AMD EPYC, Intel Xeon).", "r²SCAN single point of a bulk crystal, in VASP (2 atoms): 415 s on 16 vCPUs (AMD EPYC).", "PBEsol bands of a wire, in VASP, 2 runs (6 atoms): 418 to 650 s each on 16 vCPUs (AMD EPYC, Intel Xeon).", "PBEsol single point of a wire, in VASP, 2 runs (6 atoms): 168 to 559 s each on 16 vCPUs (AMD EPYC).", "PBEsol single point of a bulk crystal, in VASP (2 atoms): 87 s on 16 vCPUs (Intel Xeon).", "RPBE bands of a wire, in VASP, 2 runs (6 atoms): 533 to 571 s each on 16 vCPUs (AMD EPYC).", "RPBE single point of a wire, in VASP, 2 runs (6 atoms): 94 to 128 s each on 16 vCPUs (AMD EPYC, Intel Xeon).", "RPBE single point of a bulk crystal, in VASP (2 atoms): 163 s on 16 vCPUs (Intel Xeon).", "r²SCAN relaxation and then bands of a wire, in VASP (6 atoms): 2,562 s on 16 vCPUs (AMD EPYC)."]}